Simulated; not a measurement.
{"formula": "Cu10Sb3", "space_group": "P6_3/m", "property": "Bader charges", "method": {"name": "r²SCAN, with Bader's analysis of the density", "program": "our DFT code", "known_error": "In our tests on over 100 crystals, our DFT code's and VASP's mean charges of an element differed by 0.01 e in the median, and by about 0.3 e at most, in perchlorates, where our DFT code's match a calculation with all the electrons."}, "notes": ["A Bader charge is not an oxidation state: in a salt it's usually smaller, and in an alloy it also counts how the atoms share the space.", "Our own script averages the atoms' charges, and gives any maximum of the density on a bond between two like atoms of a non-metal or metalloid to those atoms.", "Electrons between the atoms, as in an electride, count as an atom's unless the density has a maximum there.", "The values leave out spin–orbit coupling."], "values": {"mean_charges_e": {"Cu": 0.04, "Sb": -0.12}, "mean_basin_volumes_Å3": {"Cu": 12.3, "Sb": 20.6}}, "structure": {"cell": {"a": 10.01, "c": 4.256}, "sites": [["Cu", "2c", "1/3", "2/3", 0.25], ["Cu", "6h", 0.0233, 0.4414, 0.25], ["Cu", "6h", 0.1652, 0.0492, 0.25], ["Cu", "6h", 0.5046, 0.2954, 0.25], ["Sb", "6h", 0.1067, 0.7432, 0.25]], "relaxed_in": "r²SCAN", "starting_structure": "a calculated one from the Materials Project"}, "ground_state": {"method": "r²SCAN", "program": "our DFT code", "energy_above_hull_meV_per_atom": 86, "magnetic_order": "none"}, "run_times": {"this_property": ["Our DFT code, r²SCAN single point with Bader charges (26 atoms, 300 k-points): 32 s on 16 vCPUs (AMD EPYC)."]}}